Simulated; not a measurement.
{"material": "W₅Si₃ on c-BN(110)", "family": "contacts to nitride semiconductors", "design": {"semiconductor": "c-BN", "face": "(110)", "contact": "W5Si3"}, "name": "W₅Si₃ on c-BN(110)", "semiconductor": "c-BN", "semiconductor_face": "(110)", "contact": "W5Si3", "contact_structure": "W₅Si₃ type", "contact_space_group": "I4/mcm", "spin": "none, so any magnetic order is left out", "terminating_element": null, "segregated_element": null, "method": "Periodic cells of alternating semiconductor and contact, each with two interfaces and its own orientation of the contact, which takes the strain. The learned potential PET-MAD chose each cell's endings and arrangement. Our DFT code then relaxed all but the semiconductor's middle in r²SCAN (PAW, 480 eV). A barrier joins r²SCAN's Fermi level to the bulk's HSE06 band edges through the electrostatic potential in that middle, with spin–orbit coupling in the valence edge. It and the interface energy are means of the cell's two interfaces. The interface energy is against the bulk semiconductor and the strained contact, whose strain energy is the learned potential's, at the chemical potentials given, which are in the middle of any range that is left free, and against the pure element for any added atoms. That with no reservoir has each cell at the potentials that favour it least, of those that the two crystals allow. A relaxation has settled once its forces are under 0.12 eV/Å and the next step promises under 0.03 eV, or once they are under 0.35 eV/Å and two steps have gained under 0.03 eV.", "check_against_measurements": {"summary": "This method failed its comparison with measurements on such contacts. Against published electron barriers of 13 contacts on GaN and AlN, it was 1.16 eV off (root mean square), though studies of n-type and p-type layers differ by more than that among themselves. Within one study, the difference between two contacts was 1.00 eV off, which is worse than the 0.42 eV of predicting none. AlGaN₂, BN, most compounds and interface energies are unchecked. That comparison came before the search was made to favour stoichiometric faces, and a rerun of most of its cases was still worse than predicting none. The calculated gaps of GaN and AlN are 3.15 and 5.61 eV, against a measured 3.43 (Liu et al., MRS Proceedings) and 6.02 (Physical Review B 82, 075208, 2010). So these values are this method's, and aren't known to be a real contact's.", "properties": {}}, "notes": ["with one cell, the barrier is that of the arrangement found, and another search could give a different one", "every interface is clean and at 0 K; the search lets the outer 3 to 4 Å of each crystal mix, which for a reactive metal can take up most or all of the contact, as that may be only 11 Å thick", "the search is short and can miss the lowest arrangement, and the barriers have no image lowering or band bending", "the k-mesh is shifted to leave out the zone's centre, so states at a band's very edge aren't sampled; a negative barrier means that the Fermi level lies in the band, and its size is rough", "VASP supplied the band edges' small steps from the k-mesh to the true extrema, and the spin–orbit shift", "in choosing the cells, any more or less N than a stoichiometric face has was priced at whichever end of the semiconductor's range of chemical potentials favours it least"], "electron_barrier_eV": 3.15, "hole_barrier_eV": 2.63, "hse06_band_gap_eV": 5.78, "interface_energy_J_per_m2": 3.9, "interface_energy_with_no_reservoir_J_per_m2": 3.97, "values_are": "means over the cells", "cells_without_a_result": 0, "barrier_standard_error_eV": 0.27, "barrier_standard_error_is": "from the 0.27 eV by which such a contact's cells usually scatter", "chemical_potentials_against_the_elements_eV": {"B": -1.32, "N": -1.32, "W": -0.13, "Si": -0.21}, "cells": [{"contact_face": "(110)", "contact_strains_percent": [6.2, 3.5], "area_angstrom2": 36.9, "formula": "B56N56Si16W24", "electron_barrier_eV": 3.15, "hole_barrier_eV": 2.63, "interface_energy_J_per_m2": 3.9, "k_mesh": [6, 4, 1], "largest_force_eV_per_angstrom": 0.182, "relaxation_settled": true, "thickest_mixed_layer_angstrom": 0.0, "contact_atoms": 40, "contact_atoms_over_3.6_angstrom_from_the_semiconductors": 30, "structure_from_the_learned_potential": {"lattice_angstrom": [[-5.11, 0.0, 0.0], [-2.555, -7.227, 0.0], [-1.292, 1.801, 35.233]], "species": ["W", "W", "W", "Si", "W", "Si", "Si", "Si", "W", "W", "B", "N", "N", "N", "N", "B", "B", "B", "B", "N", "N", "B", "N", "B", "B", "N", "B", "N", "N", "N", "B", "N", "B", "B", "N", "B", "N", "B", "N", "B", "B", "N", "N", "N", "N", "N", "B", "B", "B", "B", "N", "N", "N", "N", "B", "B", "B", "B", "N", "N", "N", "N", "B", "B", "B", "B", "N", "N", "N", "N", "B", "B", "B", "B", "N", "N", "N", "N", "B", "B", "B", "B", "N", "N", "N", "N", "B", "B", "B", "B", "B", "N", "N", "B", "N", "B", "B", "N", "B", "B", "B", "N", "N", "N", "B", "N", "B", "N", "B", "N", "N", "B", "N", "B", "B", "B", "B", "N", "N", "N", "N", "B", "W", "W", "Si", "Si", "Si", "W", "Si", "W", "W", "W", "W", "Si", "Si", "W", "W", "W", "Si", "W", "W", "Si", "Si", "W", "W", "Si", "W", "W", "W", "Si", "Si", "W"], "cartesian_positions_angstrom": [[-5.047, -1.756, -13.009], [-5.044, -6.79, -13.005], [-2.486, -5.796, -12.083], [-5.118, -4.272, -12.042], [-2.493, -2.752, -12.052], [-1.224, -0.659, -10.928], [-3.757, -0.667, -10.932], [-2.951, -4.334, -10.17], [-5.034, -2.632, -10.162], [-5.037, -5.895, -10.113], [-2.554, -3.565, -8.32], [-1.235, -2.764, -8.303], [-6.362, -6.351, -8.283], [-3.851, -6.359, -8.267], [-3.87, -2.746, -8.264], [-5.108, -3.583, -8.146], [-2.548, -7.067, -8.128], [-5.11, -7.122, -8.091], [-1.262, -1.828, -7.068], [-2.55, -0.958, -7.067], [-5.109, -0.903, -7.068], [-3.841, -1.816, -7.055], [-2.553, -4.527, -7.035], [-6.395, -5.406, -6.996], [-3.822, -5.401, -6.993], [-5.11, -4.563, -7.005], [-2.558, -3.615, -5.752], [-1.279, -2.715, -5.757], [-3.836, -2.708, -5.752], [-6.389, -6.338, -5.735], [-2.56, -7.232, -5.724], [-3.838, -6.335, -5.74], [-5.111, -7.245, -5.729], [-5.11, -3.612, -5.725], [-5.112, -0.917, -4.475], [-1.277, -1.816, -4.473], [-2.554, -0.917, -4.479], [-3.832, -1.814, -4.468], [-2.562, -4.519, -4.476], [-6.393, -5.416, -4.456], [-3.835, -5.421, -4.458], [-5.113, -4.522, -4.47], [-6.387, -6.323, -3.194], [-3.832, -6.323, -3.194], [-3.832, -2.71, -3.194], [-1.278, -2.71, -3.194], [-5.11, -3.613, -3.194], [-2.555, -3.613, -3.194], [-2.555, 0.0, -3.194], [0.0, 0.0, -3.194], [-5.11, -4.517, -1.916], [-2.555, -4.517, -1.916], [-2.555, -0.903, -1.916], [-5.11, -0.903, -1.916], [-3.832, -1.807, -1.916], [-1.278, -1.807, -1.916], [-3.832, -5.42, -1.916], [-6.387, -5.42, -1.916], [-3.832, -2.71, -0.639], [-1.278, -2.71, -0.639], [-3.832, -6.323, -0.639], [-6.387, -6.323, -0.639], [-2.555, 0.0, -0.639], [0.0, 0.0, -0.639], [-2.555, -3.613, -0.639], [-5.11, -3.613, -0.639], [-2.555, -0.903, 0.639], [-5.11, -0.903, 0.639], [-2.555, -4.517, 0.639], [-5.11, -4.517, 0.639], [-3.832, -5.42, 0.639], [-6.387, -5.42, 0.639], [-1.278, -1.807, 0.639], [-3.832, -1.807, 0.639], [-3.832, -6.323, 1.916], [-6.387, -6.323, 1.916], [-1.278, -2.71, 1.916], [-3.832, -2.71, 1.916], [-2.555, -3.613, 1.916], [-5.11, -3.613, 1.916], [0.0, 0.0, 1.916], [-2.555, 0.0, 1.916], [-2.555, -4.517, 3.194], [-5.11, -4.517, 3.194], [-5.11, -0.903, 3.194], [-2.555, -0.903, 3.194], [-1.278, -1.807, 3.194], [-3.832, -1.807, 3.194], [-6.387, -5.42, 3.194], [-3.832, -5.42, 3.194], [-2.552, -3.614, 4.457], [-1.282, -2.711, 4.478], [-3.834, -2.724, 4.466], [-5.117, -3.614, 4.459], [-6.393, -6.338, 4.477], [-2.556, -7.24, 4.476], [-5.112, -7.235, 4.469], [-3.832, -6.338, 4.475], [-3.831, -1.812, 5.724], [-6.394, -5.423, 5.725], [-3.837, -5.436, 5.728], [-2.559, -4.524, 5.739], [-5.118, -4.527, 5.743], [-2.558, -0.902, 5.752], [-1.275, -1.803, 5.751], [-5.104, -0.905, 5.763], [-2.546, -3.596, 6.999], [-3.834, -2.758, 7.008], [-5.123, -3.592, 7.0], [-1.281, -2.717, 7.027], [-3.84, -6.375, 7.071], [-5.124, -7.24, 7.055], [-6.391, -6.331, 7.061], [-7.662, -7.246, 7.074], [-3.842, -5.308, 8.091], [-6.385, -5.263, 8.12], [-3.835, -1.777, 8.146], [-2.6, -0.936, 8.266], [-2.578, -4.557, 8.268], [-5.094, -4.539, 8.282], [-5.074, -0.962, 8.304], [-1.287, -1.764, 8.32], [-3.768, -4.086, 10.113], [-3.768, -0.83, 10.164], [-1.68, -2.528, 10.171], [-5.045, -6.086, 10.931], [-2.514, -6.08, 10.931], [-1.228, -0.941, 12.05], [-3.85, -2.468, 12.051], [-6.327, -3.993, 12.082], [-3.782, -4.988, 13.005], [-6.334, -7.174, 13.009], [-5.081, -2.471, 14.328], [-1.232, -0.038, 14.342], [-6.35, -4.909, 14.356], [-2.523, -2.47, 14.312], [-3.788, -4.977, 15.64], [-6.34, -7.193, 15.643], [-3.788, -2.47, 16.563], [-6.35, -3.953, 16.658], [-1.24, -0.98, 16.656], [-2.514, -6.081, 17.616], [-5.07, -6.082, 17.617], [-3.795, -3.958, 18.576], [-3.799, -0.978, 18.58], [-1.228, -2.471, 18.676], [-6.344, -4.981, 19.594], [-3.786, -7.191, 19.591], [-2.526, -2.475, 20.91], [-3.79, -0.041, 20.895], [-3.797, -4.912, 20.881], [-5.079, -2.47, 20.926]]}, "structure_relaxed_in_r2scan": {"lattice_angstrom": [[-5.11, 0.0, 0.0], [-2.555, -7.227, 0.0], [-1.266, 1.788, 35.222]], "species": ["W", "W", "W", "Si", "W", "Si", "Si", "Si", "W", "W", "B", "N", "N", "N", "N", "B", "B", "B", "B", "N", "N", "B", "N", "B", "B", "N", "B", "N", "N", "N", "B", "N", "B", "B", "N", "B", "N", "B", "N", "B", "B", "N", "N", "N", "N", "N", "B", "B", "B", "B", "N", "N", "N", "N", "B", "B", "B", "B", "N", "N", "N", "N", "B", "B", "B", "B", "N", "N", "N", "N", "B", "B", "B", "B", "N", "N", "N", "N", "B", "B", "B", "B", "N", "N", "N", "N", "B", "B", "B", "B", "B", "N", "N", "B", "N", "B", "B", "N", "B", "B", "B", "N", "N", "N", "B", "N", "B", "N", "B", "N", "N", "B", "N", "B", "B", "B", "B", "N", "N", "N", "N", "B", "W", "W", "Si", "Si", "Si", "W", "Si", "W", "W", "W", "W", "Si", "Si", "W", "W", "W", "Si", "W", "W", "Si", "Si", "W", "W", "Si", "W", "W", "W", "Si", "Si", "W"], "cartesian_positions_angstrom": [[-5.114, -1.644, -13.012], [-5.096, -6.631, -12.996], [-2.525, -5.695, -12.088], [-5.236, -4.128, -11.992], [-2.582, -2.656, -12.073], [-1.293, -0.555, -10.877], [-3.801, -0.543, -10.895], [-2.924, -4.255, -10.174], [-5.076, -2.474, -10.144], [-5.068, -5.79, -10.135], [-2.56, -3.552, -8.324], [-1.234, -2.749, -8.29], [-6.358, -6.345, -8.298], [-3.861, -6.356, -8.285], [-3.883, -2.727, -8.259], [-5.109, -3.6, -8.181], [-2.552, -7.1, -8.193], [-5.113, -7.122, -8.104], [-1.26, -1.813, -7.076], [-2.555, -0.94, -7.052], [-5.111, -0.886, -7.051], [-3.851, -1.804, -7.062], [-2.555, -4.518, -7.039], [-6.396, -5.404, -7.026], [-3.824, -5.404, -7.023], [-5.11, -4.56, -7.014], [-2.558, -3.606, -5.762], [-1.275, -2.707, -5.757], [-3.842, -2.707, -5.752], [-6.391, -6.327, -5.74], [-2.56, -7.22, -5.733], [-3.837, -6.325, -5.738], [-5.113, -7.229, -5.734], [-5.113, -3.611, -5.743], [-5.113, -0.908, -4.472], [-1.28, -1.813, -4.477], [-2.558, -0.907, -4.474], [-3.836, -1.815, -4.476], [-2.556, -4.513, -4.475], [-6.39, -5.416, -4.466], [-3.834, -5.414, -4.465], [-5.113, -4.513, -4.47], [-6.387, -6.323, -3.194], [-3.832, -6.323, -3.194], [-3.832, -2.71, -3.194], [-1.278, -2.71, -3.194], [-5.11, -3.613, -3.194], [-2.555, -3.613, -3.194], [-2.555, 0.0, -3.194], [0.0, 0.0, -3.194], [-5.11, -4.517, -1.916], [-2.555, -4.517, -1.916], [-2.555, -0.903, -1.916], [-5.11, -0.903, -1.916], [-3.832, -1.807, -1.916], [-1.278, -1.807, -1.916], [-3.832, -5.42, -1.916], [-6.387, -5.42, -1.916], [-3.832, -2.71, -0.639], [-1.278, -2.71, -0.639], [-3.832, -6.323, -0.639], [-6.387, -6.323, -0.639], [-2.555, 0.0, -0.639], [0.0, 0.0, -0.639], [-2.555, -3.613, -0.639], [-5.11, -3.613, -0.639], [-2.555, -0.903, 0.639], [-5.11, -0.903, 0.639], [-2.555, -4.517, 0.639], [-5.11, -4.517, 0.639], [-3.832, -5.42, 0.639], [-6.387, -5.42, 0.639], [-1.278, -1.807, 0.639], [-3.832, -1.807, 0.639], [-3.832, -6.323, 1.916], [-6.387, -6.323, 1.916], [-1.278, -2.71, 1.916], [-3.832, -2.71, 1.916], [-2.555, -3.613, 1.916], [-5.11, -3.613, 1.916], [0.0, 0.0, 1.916], [-2.555, 0.0, 1.916], [-2.555, -4.517, 3.194], [-5.11, -4.517, 3.194], [-5.11, -0.903, 3.194], [-2.555, -0.903, 3.194], [-1.278, -1.807, 3.194], [-3.832, -1.807, 3.194], [-6.387, -5.42, 3.194], [-3.832, -5.42, 3.194], [-2.552, -3.614, 4.468], [-1.276, -2.708, 4.474], [-3.83, -2.711, 4.467], [-5.11, -3.612, 4.467], [-6.386, -6.328, 4.474], [-2.553, -7.234, 4.478], [-5.107, -7.233, 4.475], [-3.83, -6.325, 4.475], [-3.829, -1.804, 5.737], [-6.386, -5.412, 5.733], [-3.83, -5.421, 5.736], [-2.552, -4.517, 5.746], [-5.108, -4.517, 5.746], [-2.558, -0.898, 5.75], [-1.276, -1.798, 5.759], [-5.102, -0.901, 5.757], [-2.543, -3.592, 7.026], [-3.83, -2.749, 7.013], [-5.116, -3.592, 7.029], [-1.274, -2.706, 7.038], [-3.829, -6.36, 7.055], [-5.126, -7.223, 7.061], [-6.385, -6.304, 7.052], [-7.644, -7.232, 7.077], [-3.831, -5.318, 8.11], [-6.38, -5.288, 8.189], [-3.826, -1.792, 8.181], [-2.601, -0.918, 8.261], [-2.579, -4.546, 8.285], [-5.076, -4.538, 8.296], [-5.06, -0.941, 8.29], [-1.277, -1.746, 8.328], [-3.784, -3.996, 10.139], [-3.791, -0.682, 10.152], [-1.64, -2.455, 10.178], [-5.071, -5.976, 10.896], [-2.56, -5.984, 10.881], [-1.295, -0.859, 12.076], [-3.945, -2.337, 11.998], [-6.35, -3.896, 12.091], [-3.812, -4.845, 13.0], [-6.382, -7.08, 13.016], [-5.118, -2.382, 14.324], [-1.254, 0.086, 14.34], [-6.429, -4.808, 14.355], [-2.561, -2.337, 14.286], [-3.813, -4.868, 15.638], [-6.39, -7.105, 15.646], [-3.784, -2.367, 16.557], [-6.391, -3.833, 16.636], [-1.266, -0.884, 16.638], [-2.548, -5.973, 17.618], [-5.103, -5.974, 17.607], [-3.834, -3.836, 18.588], [-3.82, -0.884, 18.59], [-1.226, -2.366, 18.669], [-6.365, -4.869, 19.586], [-3.833, -7.103, 19.58], [-2.561, -2.383, 20.901], [-3.808, 0.086, 20.887], [-3.873, -4.81, 20.869], [-5.114, -2.337, 20.942]]}}], "notes_on_the_results": {"notes": ["the search could add or remove atoms at the chemical potentials given, as if from a reservoir, and the interface energy includes what that gained; had the two crystals been their only source, with pure elements left over, the same cells would give 3.97 J/m², or less if those elements reacted in turn"]}, "run_times": ["structure search with the learned potential PET-MAD (152 atoms): 1,234 s on 16 vCPUs (AMD EPYC).", "r²SCAN relaxation in our DFT code (152 atoms): 268 s on 16 vCPUs (AMD EPYC).", "r²SCAN single point in our DFT code (152 atoms): 858 s on 16 vCPUs (Intel Xeon)."]}